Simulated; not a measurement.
{"property": "how strain changes a hop's barrier", "host": "crystalline InGaZnO4 with Ga and Zn ordered", "formula": "InGaZnO4", "defect": "an interstitial Cr", "symbol": "Cr_i", "method": "Plane-wave PAW DFT, in a supercell of 168 sites with one k-point away from Γ, Gaussian smearing of 0.01 eV and no symmetry, at 0 K and without vibrations, dispersion or spin–orbit coupling. The starts are the lowest form and the highest saddle of the lowest path for long-range travel that a search with elastic bands had found in r²SCAN, without strain and with an older build. r²SCAN relaxed the atoms to 0.005 eV/Å without strain, and to 0.01 at each strain of the series. The saddle, to twice those forces, came from a minimum-mode search that tested its curvature and order once but not its ends, and was mostly followed by relaxations across that mode and our own Newton steps along it. HSE06 and PBEsol each moved the atoms again, without strain. Each method has its own lattice and elastic constants, and its cutoff's middle is 570 eV in r²SCAN, 510 eV in HSE06 and 510 eV in PBEsol. Each relaxed cell was searched for lower electronic states, with an open shell's net spin held. A strained one starts from the unstrained structure and magnetic order, so another form may come lower under strain. Dipoles come from the stress less the perfect supercell's, averaged over the defect's own symmetry. Charged formation energies have Kumagai and Oba's correction, with r²SCAN's static permittivity and its slope in the strain. Their dipoles take the band edge's own slope, in place of the program's estimated offset. A barrier is a plain difference of energies.", "known_error": "This kind missed its check against measurements. The main methods missed five measured migration volumes, all small, by 93% of their mean size on average. Only one was in a host with a gap, germanium, where r²SCAN has the right sign but over twice the size. No saddle's anisotropy was checked. A migration volume can depend on the supercell's size, mostly in oxides and Ge. In r²SCAN a larger supercell changed 13 of 77 migration volumes by over 10% and 0.5 Å³, with a median of 19% among those. Ten of them were among the 32 in oxides, and two among the five in Ge.", "definitions": "Strain and stress are positive in tension. The conventional cell's a lies along x and its b in the plane of x and y, and tensors are listed as xx, yy, zz, yz, xz and xy. The elastic dipole is minus the formation energy's slope in the strain, with the atoms' chemical potentials fixed. The relaxation volume is that energy's slope in the pressure, where 1 Å³ is 6.24 meV/GPa. It's the crystal's change of volume at a fixed number of sites. An atom's listed neighbours are only its nearest, and may leave out bonds that are over about a tenth longer. A charged defect's values depend on where its electrons go, and have the Fermi level tied to the valence band's top unless they name the conduction band. Where a strain splits either edge, dipoles and slopes take its mean. The barrier is the saddle's energy over the lowest form's, which needn't lie beside it, and leaves out the defect's formation. The migration dipole is the saddle's less the mean over the lowest form's orientations, and a positive migration volume means that pressure raises the barrier. Under biaxial strain the crystal is a film on the named plane with a free face, and under uniaxial stress a bar along the named direction with free sides, both by linear elasticity.", "notes": ["In the search its energy depended noticeably on the supercell's size.", "Another saddle on the path lay within 0.15 eV of this one, and could become the highest under strain.", "This charge needn't be the stable one at a given Fermi level.", "The series changes the barrier by more than the margin at which the search met another form. No such rival was strained, so at the larger strains this needn't be the barrier to travel.", "Without strain, one such path runs only along one line, or any equivalent one, and the search found none as low that spreads further.", "All the methods share a supercell and k-point that needn't have the host's symmetry. Where an unpaired electron has nearly equal orbitals to choose from, that can pick one or turn the dipole."], "host_crystal": {"space_group": "P2/m", "a_b_c_Å": {"r²SCAN": [5.758, 3.296, 8.828], "HSE06": [5.751, 3.292, 8.862], "PBEsol": [5.761, 3.3, 8.824]}, "β_in_r²SCAN_degrees": 103.1, "volume_per_atom_Å3": {"r²SCAN": 11.65, "HSE06": 11.67, "PBEsol": 11.67}, "bulk_modulus_GPa": {"r²SCAN": 176, "HSE06": 171, "PBEsol": 168}, "elastic_constants_in_r²SCAN_GPa": {"C11": 273, "C12": 148, "C13": 137, "C15": 7, "C22": 276, "C23": 134, "C25": -10, "C33": 220, "C35": 2, "C44": 71, "C46": -10, "C55": 70, "C66": 61}, "band_gap_eV": {"r²SCAN": 1.79, "HSE06": 3.03, "PBEsol": 1.14}, "gap_under_pressure_meV_per_GPa": {"r²SCAN": 19.7, "HSE06": 23.1, "PBEsol": 20.7}}, "lowest_form": {"charge": 3, "net_spin_μB": 3, "structure_in_r²SCAN": {"point_group_within_0.04_Å": "2/m", "in_words": "One Cr lies between the sites, with 6 O at 1.99 to 2.00 Å, 4 Ga at 2.63 Å and 2 Zn at 2.68 Å. The host's other largest moves are Ga by 0.50 Å, Ga by 0.50 Å, Ga by 0.50 Å and Ga by 0.50 Å. The largest moments, in μB, are 2.64 on Cr.", "nearest_atoms_Å": ["Cr 0.00 0.00 0.00", "O -0.77 1.45 1.12", "O 0.77 -1.45 -1.12", "O -0.77 -1.45 1.12", "O -1.64 0.00 -1.13", "O 1.64 0.00 1.13", "O 0.77 1.45 -1.12", "Ga 1.00 1.73 1.72", "Ga -1.00 -1.73 -1.72", "Ga 0.99 -1.74 1.71", "Ga -0.99 1.74 -1.71", "Zn 2.07 0.01 -1.70", "Zn -2.07 -0.01 1.70"]}, "Bader_charges_and_volumes_in_r²SCAN": "Cr +1.76 e and 7.2 Å³; the perfect host's Ga +1.97 e and 8.1 Å³; the perfect host's In +1.96 e and 11.7 Å³; the perfect host's O -1.32 e and 13.0 Å³; the perfect host's Zn +1.34 e and 9.9 Å³", "elastic_dipole_eV": {"r²SCAN": [14.8, 7.6, 55.4, 0.0, 2.5, 0.0], "HSE06": [14.1, 6.0, 54.2, 0.0, 3.2, 0.0], "PBEsol": [13.8, 6.9, 51.1, 0.0, 2.4, 0.0]}, "relaxation_volume_Å3": {"r²SCAN": 29.3, "HSE06": 31.1, "PBEsol": 27.3}, "relaxation_volume_with_the_Fermi_level_at_the_conduction_band_Å3": {"r²SCAN": 38.8, "HSE06": 42.1, "PBEsol": 37.3}}, "saddle": {"charge": 3, "net_spin_μB": 3, "structure_in_r²SCAN": {"point_group_within_0.04_Å": "1", "in_words": "One Cr lies between the sites, with 4 O at 1.83 to 1.88 Å and 1 In at 2.55 Å. One In lies between the sites, with 4 O at 2.05 to 2.09 Å and 1 Cr at 2.55 Å. A site of In, which in the perfect crystal has 6 neighbours at a mean 2.19 Å, is empty, with 2 O at 1.96 to 2.09 Å, 3 O at 2.26 to 2.33 Å and 1 O at 2.50 Å from its middle. The largest moments, in μB, are 2.50 on Cr.", "nearest_atoms_Å": ["In -0.09 0.08 1.22", "Cr 0.08 -0.10 -1.32", "O -0.99 -1.52 -0.89", "O 0.20 0.07 -3.17", "O 1.93 0.03 -1.15", "O -0.90 1.44 -0.91", "O 1.05 1.78 1.23", "O -2.15 0.03 1.36", "O 1.01 -1.68 1.20", "O -0.13 0.04 3.30"]}, "Bader_charges_and_volumes_in_r²SCAN": "Cr +1.69 e and 8.6 Å³; In +1.76 e and 12.4 Å³", "elastic_dipole_eV": {"r²SCAN": [21.7, 10.3, 46.6, -0.7, -3.3, 0.9], "HSE06": [21.0, 6.5, 44.9, 0.0, -2.4, 0.0], "PBEsol": [20.8, 8.7, 42.5, 0.5, -3.2, 2.2]}, "relaxation_volume_Å3": {"r²SCAN": 27.8, "HSE06": 28.2, "PBEsol": 25.9}, "relaxation_volume_with_the_Fermi_level_at_the_conduction_band_Å3": {"r²SCAN": 37.3, "HSE06": 39.3, "PBEsol": 35.9}}, "hop": {"largest_moves_between_its_ends": "Cr by (0.0, 1.0, 0.0) Å, O by (0.3, -0.6, 0.6) Å and O by (-0.3, -0.6, -0.6) Å", "barrier_eV": {"r²SCAN": 1.29, "HSE06": 1.39, "PBEsol": 0.95}, "migration_dipole_eV": {"r²SCAN": [6.8, 2.6, -8.8, -0.7, -5.8, 0.9], "HSE06": [6.9, 0.5, -9.4, 0.0, -5.6, 0.0], "PBEsol": [6.9, 1.7, -8.6, 0.5, -5.6, 2.2]}, "migration_volume_Å3": {"r²SCAN": -1.5, "HSE06": -2.9, "PBEsol": -1.4}, "slopes_of_the_barrier": {"meV_per_%_of_biaxial_strain": {"(0 0 1)": {"r²SCAN": -199, "HSE06": -191, "PBEsol": -186}}, "meV_per_%_of_strain_under_uniaxial_stress": {"[1 0 0]": {"r²SCAN": -103, "HSE06": -117, "PBEsol": -106}}}, "classical_rates_with_an_assumed_prefactor_of_1e13_per_s": {"at_400_°C": {"log10_of_hops_per_s": {"r²SCAN": 3.4, "HSE06": 2.6, "PBEsol": 5.9}, "factor_at_1_GPa_of_pressure": {"r²SCAN": 1.2, "HSE06": 1.4, "PBEsol": 1.2}, "range_of_the_methods_in_decades": 3.3}}}, "agreement_of_the_methods": "Each of the defect's volumes and slopes has 3 methods. Of the 7 that aren't close to zero, they agree on every sign, and their range is a median 12% of the largest size.", "series_in_r²SCAN": {"hydrostatic_pressure": {"volume_change_%": [-1.5, 0.0, 1.5], "pressure_GPa": [2.74, 0.0, -2.53], "lowest_form": {"mean_distance_from_Cr_to_its_6_nearest_O_Å": [1.982, 1.99, 1.997]}, "saddle": {"mean_distance_from_Cr_to_its_4_nearest_O_Å": [1.853, 1.857, 1.862]}, "barrier_eV": [1.262, 1.286, 1.312]}, "biaxial_strain_on_(0 0 1)": {"strain_%": [-2.0, -1.0, 0.0, 1.0, 2.0], "stress_GPa": [-5.51, -2.65, 0.0, 2.46, 4.73], "volume_change_per_unit_strain": 0.77, "lowest_form": {"mean_distance_from_Cr_to_its_6_nearest_O_Å": [1.988, 1.989, 1.99, 1.99, 1.99]}, "saddle": {"mean_distance_from_Cr_to_its_4_nearest_O_Å": [1.853, 1.855, 1.857, 1.86, 1.863]}, "barrier_eV": [1.707, 1.492, 1.286, 1.096, 0.924]}, "uniaxial_stress_along_[1 0 0]": {"strain_%": [-1.0, 0.0, 1.0], "stress_GPa": [-1.65, 0.0, 1.64], "volume_change_per_unit_strain": 0.25, "lowest_form": {"mean_distance_from_Cr_to_its_6_nearest_O_Å": [1.989, 1.99, 1.989]}, "saddle": {"mean_distance_from_Cr_to_its_4_nearest_O_Å": [1.858, 1.857, 1.858]}, "barrier_eV": [1.391, 1.286, 1.185]}}, "run_times": ["r²SCAN relaxation and search for lower states of the perfect supercell, in the DFT code (168 atoms): 88 s on 16 vCPUs (AMD EPYC).", "r²SCAN relaxation and search for lower states, in the DFT code (169 atoms): 182 s on 16 vCPUs (AMD EPYC).", "r²SCAN relaxations and searches for lower states under strain of the perfect supercell, in the DFT code, 3 runs (168 atoms): 141 to 273 s each on 16 vCPUs (AMD EPYC).", "r²SCAN relaxations and searches for lower states under strain, in the DFT code (169 atoms): 935 s on 16 vCPUs (AMD EPYC).", "r²SCAN saddle search and search for lower states, in the DFT code (169 atoms): 1,795 s on 16 vCPUs (AMD EPYC).", "r²SCAN saddle searches and searches for lower states under strain, in the DFT code (169 atoms): 3,819 s on 16 vCPUs (AMD EPYC).", "HSE06 relaxation and search for lower states of the perfect supercell, in the DFT code (168 atoms): 39 s on one H100.", "HSE06 relaxation and search for lower states, in the DFT code (169 atoms): 34 s on one H200.", "HSE06 saddle search and search for lower states, in the DFT code (169 atoms): 56 s on one H200.", "PBEsol relaxation and search for lower states of the perfect supercell, in the DFT code (168 atoms): 95 s on 8 vCPUs (AMD EPYC).", "PBEsol relaxation and search for lower states, in the DFT code (169 atoms): 146 s on 8 vCPUs (AMD EPYC).", "PBEsol saddle search and search for lower states, in the DFT code (169 atoms): 2,011 s on 8 vCPUs (AMD EPYC)."]}